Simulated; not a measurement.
{"formula": "Ta2NbMo2", "space_group": "C2/m", "property": "Bader charges", "method": {"name": "r²SCAN, with Bader's analysis of the density", "program": "our DFT code", "known_error": "In our tests on over 100 crystals, our DFT code's and VASP's mean charges of an element differed by 0.01 e in the median, and by about 0.3 e at most, in perchlorates, where our DFT code's match a calculation with all the electrons."}, "notes": ["Sites are numbered by element in the order of the structure's list, and are given only where an element's atoms differ by 0.05 e or more.", "A Bader charge is not an oxidation state: in a salt it's usually smaller, and in an alloy it also counts how the atoms share the space.", "Our own script averages the atoms' charges, and gives any maximum of the density on a bond between two like atoms of a non-metal or metalloid to those atoms.", "Electrons between the atoms, as in an electride, count as an atom's unless the density has a maximum there.", "The values leave out spin–orbit coupling."], "values": {"mean_charges_e": {"Ta": 0.31, "Nb": 0.44, "Mo": -0.53}, "charges_of_unlike_sites_e": {"Ta1": 0.35, "Ta2": 0.26, "Mo1": -0.48, "Mo2": -0.57}, "mean_basin_volumes_Å3": {"Ta": 16.7, "Nb": 15.5, "Mo": 18.0}}, "structure": {"cell": {"a": 9.786, "b": 4.509, "c": 8.059, "beta": 107.38}, "sites": [["Ta", "4i", 0.0526, 0, 0.3487], ["Ta", "4i", 0.1523, 0, 0.0415], ["Nb", "4i", 0.2526, 0, 0.7393], ["Mo", "4i", 0.3527, 0, 0.4461], ["Mo", "4i", 0.4498, 0, 0.1499]], "relaxed_in": "r²SCAN", "starting_structure": "a calculated one from the Alexandria database"}, "ground_state": {"method": "r²SCAN", "program": "our DFT code", "energy_above_hull_meV_per_atom": 29, "magnetic_order": "none"}, "run_times": {"this_property": ["Our DFT code, r²SCAN single point with Bader charges (10 atoms, 576 k-points): 18 s on 16 vCPUs (AMD EPYC)."]}}